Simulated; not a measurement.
{"formula": "NpIrSn", "space_group": "Amm2", "property": "Mössbauer parameters", "of": {"nucleus": "237Np"}, "method": {"name": "r²SCAN", "program": "dft", "known_error": "In our tests its isomer shifts missed 6 measured ones by 6 mm/s on average, of a range of 92."}, "notes": ["The parameters are for atoms at rest. They are calculated with harder PAW data than usual. Velocities are for the γ ray of 59.54 keV. The coupling is eQVzz, for the ground level's tabulated quadrupole moment Q of +3886 mb (Stone, IAEA, INDC(NDS)-0833, 2021). A site's number counts its element's sites in the structure's order.", "The isomer shift is against NpAl₂, from the density at the nucleus by a straight line that is fitted to the measured shifts of 6 sites. So few sites, of which only one is in a metal, make the known error itself unsure. The one of Np(VI) was missed by 16 mm/s when it was left out of the fit. We haven't compared this nucleus's calculated couplings with measured ones.", "Spin–orbit coupling is left out, which can move the gradients at and beside Np, Ir and Sn. In our tests it moved some heavy elements' by next to nothing, and Bi's in Bi₂Se₃ by over half.", "The gradients are those of the magnetic state, whose order, uneven filling of the orbitals or slight distortion can give a site a gradient or an asymmetry that the structure's symmetry forbids.", "The remaining notes are on the crystal's structure and ground state.", "A partly filled 5f shell has several states in r²SCAN, and a calculation can end in one that is up to 0.1 eV per atom above the lowest, with another gap and another ranking of the magnetic orders. In our tests, r²SCAN's volumes for metals with moments on uranium, plutonium or americium ran from 6% too small to 15% too large. An order of the 5f electrons can distort a crystal far more here than it really does: in our tests it strained a cubic one by 3.5%.", "The ground state's moments on neptunium are the spins alone, without the orbital moments that spin–orbit coupling brings. The real moments on neptunium, and their order, may be quite different, and in many such metals they vanish.", "DFT can miss strong correlation in the 5f bands of neptunium, so the real states at the Fermi level may be quite different.", "r²SCAN can give a metal moments that are too large, or that the real one lacks, and can choose the wrong order."], "structure": {"cell": {"a": 4.072, "b": 12.774, "c": 7.478}, "sites": [["Np", "2a", 0, 0, 0], ["Np", "4d", 0, 0.2049, 0.3635], ["Ir", "2a", 0, 0, 0.5845], ["Ir", "4e", 0.5, 0.1573, 0.0732], ["Sn", "2b", 0.5, 0, 0.3341], ["Sn", "4e", 0.5, 0.1285, 0.7024]], "relaxed_in": "r²SCAN", "starting_structure": "a calculated one from the Materials Project"}, "values": {"sites": {"Np1": {"isomer_shift_mm_per_s": -7, "quadrupole_coupling_mm_per_s": null}, "Np2": {"isomer_shift_mm_per_s": 6, "quadrupole_coupling_mm_per_s": null}}, "mean_isomer_shift_mm_per_s": 2}, "ground_state": {"method": "r²SCAN", "program": "dft", "energy_above_hull_meV_per_atom": 0, "magnetic_order": "antiferromagnetic"}, "notes_on_the_results": {"notes": ["At Np1 the calculation gives a quadrupole coupling eQVzz of −31.09 mm/s, from Vzz = −15.9 along a and η = 0.86, with Vzz in 10²¹ V/m².", "At Np2 the calculation gives a quadrupole coupling eQVzz of −28.09 mm/s, from Vzz = −14.4 along a and η = 0.21, with Vzz in 10²¹ V/m².", "No quadrupole coupling is given as a value, since the f shell may be partly filled, and this calculation can't be relied on for which of its orbitals are filled.", "No hyperfine field is given, since at Np it usually comes mostly from the 5f electrons' orbital moment, which needs spin–orbit coupling.", "The remaining notes are on the crystal's structure and ground state.", "The crystal's relaxation began in space group P-62m with 9 atoms in the primitive cell, and didn't keep that symmetry."]}, "run_times": {"this_property": ["r²SCAN single point with electric field gradients (18 atoms, 504 k-points, spin-polarised, 800 eV cutoff): 23 min on 32 vCPUs (AMD EPYC).", "r²SCAN single point with electric field gradients (18 atoms, 240 k-points, spin-polarised, 800 eV cutoff): 13 min on 16 vCPUs (AMD EPYC).", "Together these used 16 vCPU-hours."]}}